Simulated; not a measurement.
{"formula": "Zn2MnSe3", "space_group": "Cc", "property": "electronic permittivity and Born charges", "method": {"name": "HSE06 perturbation theory, with the ions held, on the structure from r²SCAN, in its magnetic order and averaged over that order's domains", "program": "dft", "known_error": "In our tests of HSE06 on 15 magnetic insulators, beside four in which it gave no value or didn't finish, the electronic permittivity was typically 6% from the measured one, and no crystal's mean error was much over 10%, except in two compounds of Eu, whose values were 20 and 51% too high."}, "notes": ["The structure's stability wasn't tested in HSE06.", "The remaining notes are on the crystal's structure and ground state.", "r²SCAN can choose the wrong magnetic order, or give one to a crystal that really has none."], "caution": "Some of these results are doubtful; see the notes after them.", "values": {"electronic_permittivity": null, "refractive_index": null, "principal_refractive_indices": null, "birefringence": null, "reflectance_below_the_gap": null, "electronic_polarisability_Å3_per_formula_unit": null, "electronic_permittivity_tensor": null, "born_charges_e": null}, "structure": {"cell": {"a": 7.024, "b": 12.175, "c": 6.989, "beta": 109.31}, "sites": [["Zn", "4a", -0.0001, 0.0835, -0.0004], ["Zn", "4a", 0, 0.2474, 0.5], ["Mn", "4a", 0.0007, 0.4165, 0.9994], ["Se", "4a", 0.1184, 0.0822, 0.3721], ["Se", "4a", 0.1285, 0.2461, 0.8731], ["Se", "4a", 0.1297, 0.412, 0.3807]], "relaxed_in": "r²SCAN", "starting_structure": "a calculated one from the Alexandria database"}, "ground_state": {"method": "r²SCAN", "program": "dft", "energy_above_hull_meV_per_atom": 10, "magnetic_order": "antiferromagnetic"}, "notes_on_the_results": {"notes": ["Those differ slightly, which adds to the error of any difference between the runs, and can by itself fail a check.", "The numbers that follow are only as calculated, and are too unsure to count as results. The response to a field didn't converge with the k-points of our usual mesh, and a run on a finer one gave no result.", "Electronic permittivity ε∞, with the ions held: 5.66 along b, and from 5.66 to 5.73 in the plane of a and c, with a mean of 5.68. Well below the gap and above the vibrations, the mean gives a refractive index of 2.384, and the birefringence is 0.016.", "Born charges in e, as means over directions: Zn1 +2.07, Zn2 +2.07, Mn +1.87, Se1 −2.01, Se2 −2.01, Se3 −1.99.", "The remaining notes are on the crystal's structure and ground state.", "Without a U, the gap in r²SCAN of a compound with moments on an open d shell can be several times too narrow."]}, "run_times": {"this_property": ["HSE06 single point (24 atoms, 12 k-points, spin-polarised): 72 s on 16 vCPUs (AMD EPYC).", "HSE06 DFPT permittivity and Born charges with their ground state (24 atoms, 12 k-points, spin-polarised): 53 min on 32 vCPUs (AMD EPYC).", "PBEsol+U single point, 2 runs (24 atoms, spin-polarised): 19 s (24 k-points) and 47 s (80 k-points) on 16 vCPUs (AMD EPYC).", "PBEsol+U single point with band energies, 2 runs (24 atoms, 80 k-points, spin-polarised): 63 s (bands at 22 k-points) and 2.2 min (bands at 103 k-points) on 16 vCPUs (AMD EPYC).", "PBEsol+U DFPT permittivity and Born charges with their ground state (24 atoms, 12 k-points, spin-polarised): 6.7 min on 16 vCPUs (AMD EPYC).", "PBEsol+U DFPT permittivity and Born charges with their ground state (24 atoms, 32 k-points, 90-point k-mesh for the density and further k-points of its own for the field's response, spin-polarised): 4.0 min on 32 vCPUs (AMD EPYC).", "HSE06 DFPT permittivity and Born charges with their ground state, unfinished (24 atoms, 32 k-points, spin-polarised): 13 h on 32 vCPUs (AMD EPYC).", "Together these used 463 vCPU-hours."]}}